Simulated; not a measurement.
{"formula": "NbNi2Se3", "space_group": "P2_1/m", "property": "band gap", "method": {"name": "HSE06, without phonons or spin–orbit coupling", "program": "dft", "known_error": "In our tests HSE06 closed several narrow gaps, of up to 0.3 eV, and an optical one of 0.75 eV. A zero can also be false where the real crystal has a lower symmetry."}, "notes": ["The calculation keeps the crystal's symmetry, so it could miss a gap that needs orbitals or charges to order, or atoms to pair."], "values": {"band_gap_eV": 0.0}, "structure": {"cell": {"a": 6.912, "b": 3.564, "c": 9.654, "beta": 104.46}, "sites": [["Ni", "2e", 0.0584, 0.25, 0.4311], ["Ni", "2e", 0.5916, 0.25, 0.0886], ["Nb", "2e", 0.2205, 0.25, 0.7045], ["Se", "2e", 0.5795, 0.25, 0.8396], ["Se", "2e", 0.7192, 0.25, 0.4942], ["Se", "2e", 0.9499, 0.25, 0.1723]], "relaxed_in": "r²SCAN+rVV10", "starting_structure": "a calculated one, made by putting other elements into a structure from the Materials Project or the Crystallography Open Database and relaxing it with the learned potential PET-OMat"}, "ground_state": {"method": "r²SCAN+rVV10", "program": "dft", "energy_above_hull_meV_per_atom": 19, "band_gap_eV": 0.0, "magnetic_order": "none"}, "run_times": {"this_property": ["HSE06 single point with band energies (12 atoms, 70 k-points, bands at 11 k-points): 3.0 min on 16 vCPUs (AMD EPYC).", "HSE06 single point (12 atoms, 70 k-points): 2.3 min on 16 vCPUs (AMD EPYC).", "Together these used 85 vCPU-minutes."]}}